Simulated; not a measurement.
{"property": "XPS core-level shifts at a defect", "host": "wurtzite ZnO", "formula": "ZnO", "space_group": "P6_3mc", "defect": "Ga on a site of Zn next to N on a site of O", "symbol": "Ga_Zn–N_O(0)", "charge": 0, "series": ["Core-level shifts of N in wurtzite ZnO", "Core-level shifts of Ga in wurtzite ZnO", "Core-level shifts of the host's atoms around a guest on a site of Zn next to N on a site of O in wurtzite ZnO"], "method": "Every value is calculated by DFT, and not measured, in the plane-wave PAW program VASP 6.6.1. The cell has 140 sites, on a lattice from r²SCAN in our DFT code, with one mean-value k-point, a cutoff of 410 eV, a finer grid for the density than usual and the PAW files Ga_d_GW, N, O and Zn. The start is the lowest state of this charge in an earlier search of many sites, shapes and spins, in r²SCAN and HSE06. Its relaxation is in the meta-GGA r²SCAN, as a closed shell. That state's bonds, charges and core levels are used to choose at most three atoms, within 5.5 Å of the defect. On that structure, r²SCAN, the screened hybrid HSE06 and the GGA PBEsol give each one's binding energy as the difference of two total energies (ΔSCF), without and with a whole core hole. Its electron leaves the cell, the valence electrons relax, and the atoms and the other core electrons are held. The hole has no spin, and there is no spin–orbit coupling. Such an energy holds a constant of the PAW file, so only its shift is given, from a reference in the same supercell. Our own code aligns each cell with the perfect one by its far atoms' core levels, and takes out the potential of a charged defect's images, as Kumagai and Oba's point charges (Phys. Rev. B 89, 195205) in the crystal's calculated static permittivity. Bader charges are from critic2, with the smooth valence density summed in the whole density's basins, so they can differ from all-electron ones. The warm-ups start from neutral atoms' density, which in a charged cell draws a harmless warning from VASP's mixer (BRMIX).", "definitions": "A positive shift is to a higher binding energy. It's that between two peaks of one sample, with one Fermi level, in the limit of few defects. A defect that moves the Fermi level also moves all the peaks together, which isn't counted. A charged defect's own potential is counted, with no screening by free carriers or by a nearby defect of the other sign. The initial-state part is from the Kohn–Sham core level in the ground state, and the screening part is the rest, which is negative where the electrons screen the hole better than at the reference. The final state is the one that an SCF with a closed shell reached, and there are no satellites, widths or intensities. Few atoms lie beside a dilute defect, so a shift doesn't show that its peak could be seen. A small v is a vacancy.", "lab_check": "This method missed its lab check, whose mark was a mean miss of 25%. On 36 shifts of a host's atom with one or two known bonds changed, r²SCAN's mean miss was 0.63 eV, or 56% of the measured shifts' mean size (59% in HSE06 and 52% in PBEsol). Of the 34 that were measured at 0.3 eV or more, it gave 33 the right sign and 1 almost no shift, but it gave the smaller shift of Si–H in silicon the wrong sign. All are lines of O, C, Si, Ge or As, so no metal's line was checked, and none was measured at a lone defect in a bulk crystal. They are of the same bond at a surface, at an interface or in a film, where its strain, screening and charge differ. Our shift was too large in 13 of the 14 where our defect was charged (mostly O–H), and too small in 15 of the 22 where it was neutral. On 6 shifts between two forms of a guest, mostly in heavily doped or implanted samples, r²SCAN's mean miss was 2.55 eV (89%), with every sign right. Most of that miss is from two shifts in SiO₂ between forms of opposite charge, which it made about 2.5 times too large.", "known_error": "In our tests in r²SCAN, a cell about twice as large moved 35 shifts at 16 charged defects by a mean 0.02 eV (1.5% of their mean size) and at most 0.08, and 12 shifts at 6 neutral ones by a mean 0.04 eV (6%) and at most 0.15, at a deep defect in silicon. A cutoff of 600 eV with harder PAW files for the light elements moved 20 shifts by a mean 0.01 eV (0.7%). Like atoms' core levels in the perfect cells differ by up to 0.04 eV, and mostly by under 0.01, so a shift of under 0.1 eV means little. Searching 61 defects again, with three times the random moves, found a lower state at 7 of their 183 stable charges (4%).", "lines": [{"line": "N 1s", "atom": "N1", "which": "the defect's own N", "neighbours_in_r²SCAN": "1 Ga at 1.84 Å and 3 Zn at 1.94 to 1.95 Å", "Bader_charge_in_r²SCAN_e": -1.52, "against": "the line of N_O(-1) in the same crystal", "shift_eV": {"r²SCAN": 1.04, "HSE06": 1.11, "PBEsol": 0.95}, "agreement_between_methods": "The three methods agree on the sign. They span 0.16 eV, or 15% of their mean size.", "parts_in_r²SCAN_eV": {"initial_state": 0.89, "screening": 0.15}, "alignment_and_images_included_in_r²SCAN_eV": 0.41, "reference_sites_in_r²SCAN": [{"neighbours": "4 Zn at 1.91 Å", "Bader_charge_e": -1.48}]}, {"line": "Ga 2p", "atom": "Ga2", "which": "the defect's own Ga", "neighbours_in_r²SCAN": "1 N at 1.84 Å and 3 O at 1.90 to 1.91 Å", "Bader_charge_in_r²SCAN_e": 1.76, "against": "the line of Ga_Zn(+1) in the same crystal", "shift_eV": {"r²SCAN": -1.08, "HSE06": -1.15, "PBEsol": -0.99}, "agreement_between_methods": "The three methods agree on the sign. They span 0.16 eV, or 15% of their mean size.", "parts_in_r²SCAN_eV": {"initial_state": -0.93, "screening": -0.15}, "alignment_and_images_included_in_r²SCAN_eV": -0.36, "reference_sites_in_r²SCAN": [{"neighbours": "4 O at 1.87 to 1.88 Å", "Bader_charge_e": 1.86}]}, {"line": "O 1s", "atom": "O3", "which": "the O whose bonds the defect changes most, or one of several such, which is on or near a site of its own, 1.9 Å from the nearest part of the defect", "neighbours_in_r²SCAN": "1 Ga at 1.90 Å and 3 Zn at 2.00 to 2.03 Å", "Bader_charge_in_r²SCAN_e": -1.29, "against": "the line of O in the perfect crystal", "shift_eV": {"r²SCAN": 0.44, "HSE06": 0.48, "PBEsol": 0.41}, "agreement_between_methods": "The three methods agree on the sign. They span 0.07 eV, or 16% of their mean size.", "parts_in_r²SCAN_eV": {"initial_state": 0.45, "screening": -0.01}, "alignment_and_images_included_in_r²SCAN_eV": 0.05, "reference_sites_in_r²SCAN": [{"neighbours": "4 Zn at 1.97 to 1.98 Å", "Bader_charge_e": -1.27}]}], "structure_in_r²SCAN": {"shape": "One N lies on a 4-fold site of O, with 1 Ga at 1.84 Å and 3 Zn at 1.94 to 1.95 Å. One Ga lies on a 4-fold site of Zn, with 1 N at 1.84 Å and 3 O at 1.90 to 1.91 Å. Those two atoms are 1.84 Å apart.", "largest_force_eV_per_Å": 0.03, "triplet_above_the_closed_shell_at_this_structure_and_k_point_eV": 1.96, "nearest_and_most_shifted_atoms": {"columns": "atom, x, y and z (Å from the defect's middle), Bader charge (e), and initial-state shift (eV; Ga 2p, N 1s, O 1s and Zn 2p) from its own site in the perfect crystal, or for one of the defect's own atoms from its reference", "rows": ["N1 0.758 -0.437 -0.291 -1.52 +0.89", "Ga2 -0.758 0.437 0.292 +1.76 -0.93", "O3 -2.368 -0.403 -0.280 -1.29 +0.45", "O4 -0.836 2.254 -0.278 -1.29 +0.44", "O5 -0.833 0.481 2.199 -1.29 +0.42", "Zn6 0.811 -2.285 0.297 +1.21 -0.15", "Zn7 2.387 0.439 0.296 +1.22 -0.15", "Zn8 0.815 -0.471 -2.236 +1.22 -0.15", "Zn9 0.826 -0.479 2.871 +1.28 +0.11", "Zn10 -2.408 -0.461 -2.309 +1.27 +0.15", "Zn11 -0.807 2.317 -2.310 +1.27 +0.15", "O12 -0.811 0.468 -2.951 -1.27 -0.09", "Zn13 0.828 3.248 0.303 +1.27 +0.17", "Zn14 -2.399 -2.342 0.302 +1.27 +0.17", "O15 2.446 0.477 2.308 -1.27 -0.12", "O16 0.808 -2.357 2.308 -1.27 -0.12", "Zn17 -0.815 2.351 2.912 +1.27 +0.16", "Zn18 -2.443 -0.472 2.913 +1.27 +0.15", "Zn19 -4.061 0.483 0.312 +1.27 +0.15"]}, "references": {"Ga_Zn(+1)": "One Ga lies on a 4-fold site of Zn, with 4 O at 1.87 to 1.88 Å.", "N_O(-1)": "One N lies on a 4-fold site of O, with 4 Zn at 1.91 Å."}, "primitive_cell_Å": ["3.2354 0.0000 0.0000", "-1.6177 2.8020 0.0000", "0.0000 0.0000 5.2115"], "supercell_matrix": [[2, 4, -1], [1, -3, -1], [-4, -3, -1]], "nearest_image_Å": 12.4}, "run_times": ["r²SCAN relaxation in VASP, with core levels and a triplet's single point, 3 runs (140 atoms): 582 to 1,103 s each on 16 vCPUs (AMD EPYC, Intel Xeon).", "r²SCAN relaxation of the perfect cell in VASP, with core levels (140 atoms): 606 s on 16 vCPUs (AMD EPYC).", "r²SCAN single point in VASP, and its Bader charges in critic2, 4 runs (140 atoms): 355 to 525 s each on 16 vCPUs (AMD EPYC).", "r²SCAN single points without a core hole and with each, in VASP, from a semilocal warm-up, 4 runs (140 atoms): 531 to 1,407 s each on 16 vCPUs (AMD EPYC).", "HSE06 single point without a core hole, in VASP, from a semilocal warm-up, 4 runs (140 atoms): 999 to 1,740 s each on 16 vCPUs (AMD EPYC, Intel Xeon).", "HSE06 single point with a core hole, in VASP, from a semilocal warm-up, 6 runs (140 atoms): 1,322 to 1,996 s each on 16 vCPUs (AMD EPYC, Intel Xeon).", "PBEsol single points without a core hole and with each, in VASP, from a semilocal warm-up, 4 runs (140 atoms): 320 to 856 s each on 16 vCPUs (AMD EPYC, Intel Xeon).", "PBEsol single point without a core hole, in VASP, from a semilocal warm-up (140 atoms): 241 s on 16 vCPUs (AMD EPYC)."]}